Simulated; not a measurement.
{"formula": "Na3Tl3SnCl8", "space_group": "R-3m", "property": "spin–orbit splittings at the band edges", "method": {"name": "r²SCAN with spin–orbit coupling", "program": "dft", "known_error": "In our tests on 11 semiconductors with no atom heavier than tellurium, r²SCAN's split-off energies were typically 5% under the measured ones (in Carrier and Wei, arXiv:cond-mat/0403409), while its gaps are usually too narrow, and its spin splittings have had only one test against measurement (Sakano et al., arXiv:1205.3005)."}, "notes": ["The bands, and so the gap, were made self-consistent with spin–orbit coupling, with no atom moved.", "The crystal has an inversion, which with time reversal keeps every level twofold, so no band's spins are split.", "Coordinates of k are in the reciprocal axes of the conventional cell.", "The remaining notes are on the crystal's structure and ground state.", "Without spin–orbit coupling, the gap in r²SCAN+rVV10 of a halide of Tl or Pb is typically about 10% too narrow.", "With spin–orbit coupling a gap in r²SCAN+rVV10 is usually too narrow, so it needn't be nearer the real one than the gap without."], "structure": {"cell": {"a": 8.167, "c": 22.001}, "sites": [["Na", "9d", 0.5, 0, 0.5], ["Tl", "9e", 0.5, 0, 0], ["Sn", "3b", 0, 0, 0.5], ["Cl", "6c", 0, 0, 0.2364], ["Cl", "18h", 0.1688, 0.8312, 0.5704]], "relaxed_in": "r²SCAN+rVV10", "starting_structure": "a calculated one from the Alexandria database"}, "values": {"r²SCAN_gap_without_the_coupling_eV": 2.62, "r²SCAN_gap_with_the_coupling_eV": 2.47, "valence_top_at": "near k = (0.31, 0.37, 0.5)", "conduction_bottom_at": "Γ", "valence_spin_splitting_meV": 0, "valence_spin_splitting_coefficient_α_eV_Å": 0, "conduction_spin_splitting_meV": 0, "conduction_spin_splitting_coefficient_α_eV_Å": 0}, "ground_state": {"method": "r²SCAN+rVV10", "program": "dft", "energy_above_hull_meV_per_atom": 52, "magnetic_order": "none"}, "notes_on_the_results": {"notes": ["Without the coupling, neither edge is a threefold level that lies clear of the other bands, so no split-off energy is given."]}, "run_times": {"this_property": ["r²SCAN single point, 2 runs (15 atoms): 9 s (25 k-points) and 20 s (98 k-points) on 4 vCPUs (Intel Xeon).", "r²SCAN single point with band energies (15 atoms, 25 k-points, bands at 36 k-points): 6 s on 16 vCPUs (Intel Xeon).", "r²SCAN single point with band energies, 2 runs (15 atoms, 25 k-points): 10 s (bands at 15 k-points) and 14 s (bands at 11 k-points) on 4 vCPUs.", "r²SCAN+SOC single point with band energies (15 atoms, 25 k-points, with a search for the band edges over many further k-points): 13 s on 16 vCPUs (Intel Xeon).", "Together these used 8.6 vCPU-minutes."]}}